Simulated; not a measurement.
{"formula": "KPbCo2Br8", "space_group": "R-3", "property": "relaxed structure and formation energy", "method": {"name": "r²SCAN+U+rVV10 (U = 2.3 eV on Co)", "program": "dft", "known_error": "On oxides and halides with a U in our tests, it missed measured formation enthalpies by 0.03 eV per atom and volumes by 2% on average. Its competing phases and elements may have used any of our builds. Put on one zero, their energies agreed within 0.13 meV per atom in nine of ten, but about one magnetic run in fifty ended in another state."}, "notes": ["A learned potential took the relaxation's first steps, and DFT finished it. No distortion of lower symmetry was looked for, except any that an order of spins or orbitals brings, so the crystal may be unstable against one.", "The values with spin–orbit coupling rest on a further run, with no atom moved and the spins started along c. All the others leave it out. In our tests on four compounds of Pb, formation energies lay 0.12 eV per atom below measured enthalpies on average without the coupling, and 0.03 below with it.", "The hull is built from a list of measured and predicted phases of these elements, in the same method. Most of those were relaxed by a learned potential and then loosely by DFT, which in a few left the potential's cell as it was.", "The energies of the metals with a U, and of O₂, F₂ and Cl₂, each have a shift that is fitted to measured formation enthalpies.", "The states at the Fermi level are averaged over about 0.1 eV.", "A label such as Br1 counts that element's sites, in the structure's order.", "The formation energy is relative to bcc K, fcc Pb, Co's fitted energy and solid Br₂.", "Our list of phases has no other structure of this formula, so none was compared.", "r²SCAN+U+rVV10 can choose the wrong magnetic order, or give one to a crystal that really has none."], "caution": "Some of these results are doubtful; see the notes after them.", "structure": {"cell": {"a": 6.757, "c": 28.452}, "sites": [["K", "3a", 0, 0, 0], ["Pb", "3b", 0, 0, 0.5], ["Co", "6c", 0, 0, 0.2523], ["Br", "6c", 0, 0, 0.3348], ["Br", "18f", 0.0199, 0.3654, 0.559]], "relaxed_in": "r²SCAN+U+rVV10 (U = 2.3 eV on Co)", "before_relaxation": {"source": "a calculated one from the Alexandria database", "space_group": "R-3", "cell": {"a": 6.931, "c": 29.858}, "sites": [["K", "3a", 0, 0, 0], ["Pb", "3b", 0, 0, 0.5], ["Co", "6c", 0, 0, 0.2525], ["Br", "6c", 0, 0, 0.33], ["Br", "18f", 0.0029, 0.3587, 0.5605]]}}, "values": {"formation_energy_eV_per_atom": -0.839, "energy_above_hull_meV_per_atom": 110, "band_gap_eV": 0.0, "states_at_fermi_level_per_eV_per_atom": 0.61, "unenhanced_sommerfeld_coefficient_mJ_per_K2_per_mol_of_atoms": 1.45, "density_g_per_cm3": 4.44, "volume_Å3_per_atom": 31.25, "magnetic_order": "antiferromagnetic", "kind_of_order_is_decided_in_this_method": false, "net_moment_μB_per_formula_unit": 0.0, "formation_energy_with_spin_orbit_eV_per_atom": -0.816, "band_gap_with_spin_orbit_eV": 0.0, "states_at_fermi_level_with_spin_orbit_per_eV_per_atom": 0.64, "dimensions_of_bonding": 3, "is_polar": false, "nearest_neighbours_Å": {"Co–Br": 2.35, "Pb–Br": 2.93, "K–Br": 3.7}, "neighbours": {"K": "12 Br (6 at 3.70 and 6 at 3.90 Å) [KBr₁₂ cuboctahedron]", "Pb": "6 Br at 2.93 Å [PbBr₆ octahedron]", "Co": "4 Br (1 at 2.35 and 3 at 2.41 Å) [CoBr₄ tetrahedron]", "Br1": "1 Co at 2.35 Å and 3 K at 3.90 Å", "Br2": "1 Co at 2.41 Å, 1 Pb at 2.93 Å (Co–Br–Pb 119°) and 1 K at 3.70 Å"}, "lowest_mixture_of_other_formulas": [{"formula": "CoBr2", "space_group": "P-3m1", "share_of_atoms": 0.5, "formation_energy_eV_per_atom": -0.679, "structure_is_from": "the Materials Project"}, {"formula": "KPb2Br5", "space_group": "P2_1/c", "share_of_atoms": 0.333, "formation_energy_eV_per_atom": -1.308, "structure_is_from": "the Materials Project"}, {"formula": "KBr3", "space_group": "Pnma", "share_of_atoms": 0.167, "formation_energy_eV_per_atom": -1.036, "structure_is_by_analogy": true}], "energy_above_that_mixture_meV_per_atom": 110}, "notes_on_the_results": {"notes": ["Through its 6 Br, Pb shares corners with 6 Co. Through its 4 Br, Co shares corners with 3 Pb. That count leaves out K.", "The magnetic order is undecided, since the lowest states are too close to rank with confidence.", "In its magnetic order, a distortion strains the crystal by up to 0.3% and shifts atoms by up to 0.02 Å, which is averaged out in the structure that is given.", "Occupations of the d shells' natural orbitals, out of 1 for each spin, with U = 2.3 eV on Co: Co, majority 1.00 × 3, 0.99 × 2 and minority 0.98, 0.96, 0.15, 0.12 × 2.", "The electrons with a U may settle in several states, and this is the lowest that a search found in this cell.", "Any gap is under 0.05 eV. Its Fermi level lies about 0.1 eV below a gap of about 2.6 eV, with 2 holes between them for every 24 atoms.", "The crystal comes out as a metal with its U, which suits insulators: a U favours moments, and an order of charges or orbitals that would open a gap can be missed."]}, "run_times": {"relaxation_and_ground_state": ["The learned potential PET-OMat, first guess at the structure, which DFT may not use (12 atoms): 10 s on 4 vCPUs (Intel Xeon).", "r²SCAN+U+rVV10 single point, 4 runs (12 atoms, spin-polarised): from 10 s (25 k-points) to 17 s (49 k-points, light settings) on 4 vCPUs (Intel Xeon), summing to 55 s.", "r²SCAN+U+rVV10 single point, 16 runs (spin-polarised, light settings): from 6 s (12 atoms, 81 k-points) to 49 s (24 atoms, 64 k-points) on 16 vCPUs (Intel Xeon), summing to 4.6 min.", "r²SCAN+U+rVV10 search for the lowest filling of the orbitals (12 atoms, 16 k-points, spin-polarised, light settings): 3.1 min on 4 vCPUs (Intel Xeon).", "r²SCAN+U+rVV10 search for the lowest filling of the orbitals (24 atoms, 6 k-points, spin-polarised, light settings): 20 s on 16 vCPUs (Intel Xeon).", "r²SCAN+U+rVV10 relaxation, 5 runs (spin-polarised): from 15 s (12 atoms, 256 k-points, 2 steps) to 2.2 min (24 atoms, 128 k-points, 4 steps) on 16 vCPUs, summing to 6.7 min.", "r²SCAN+U+rVV10 single point (12 atoms, 81 k-points, light settings): 26 s on 4 vCPUs (Intel Xeon).", "r²SCAN+U+rVV10 single point with band energies (24 atoms, 128 k-points, bands at 199 k-points, spin-polarised): 1.7 min on 16 vCPUs (Intel Xeon).", "r²SCAN+U+rVV10 single point with density of states (24 atoms, 40 k-points, 320-point k-mesh for the density of states, spin-polarised): 2.3 min on 16 vCPUs (Intel Xeon).", "r²SCAN+U+rVV10+SOC single point with density of states (24 atoms, 40 k-points, 320-point k-mesh for the density of states): 48 min on 16 vCPUs (Intel Xeon).", "Together these used 17 vCPU-hours."]}}